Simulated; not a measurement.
{"formula": "Sr3SbBO3", "space_group": "P6_3/mmc", "property": "point defect", "of": {"defect": "Sb vacancy"}, "method": {"name": "DD-RSH-CAM supercell at one k-point, with the atoms held where r²SCAN left them after a search in PBEsol, and corrected for its size", "program": "VASP 6.6.1, with our DFT code for the band gap and the permittivities, and pydefect 0.10.1 for the correction", "known_error": "Seven anion vacancies' levels were 0.2 eV from measured ones on average."}, "notes": ["Charges from +3 to −1 were calculated, in a supercell of 64 atoms whose images lie 10.7 Å apart. There, at one mean-value k-point, away from Γ, VASP relaxed eleven defect structures with PBEsol, and then, with r²SCAN, the best at each charge that the defect held. A relaxation stops, often at its first step in the second functional, once it is predicted to gain under 4 meV more in the first or 8 meV in the second, and that gain is counted. One that runs out of steps may have up to 50 meV left. The size correction (after Kumagai and Oba) uses a static permittivity of 10.4 to 11.3 by axis.", "The remaining notes are on the crystal's structure and ground state.", "The gap in r²SCAN is typically 20 to 30% too narrow, by our tests.", "With spin–orbit coupling a gap in r²SCAN is usually too narrow, so it needn't be nearer the real one than the gap without."], "caution": "Some of these results are doubtful; see the notes after them.", "values": {"stable_charges": null, "transition_levels": null}, "structure": {"cell": {"a": 5.344, "c": 13.673}, "sites": [["Sr", "2b", 0, 0, 0.25], ["Sr", "4f", "1/3", "2/3", 0.6112], ["Sb", "2a", 0, 0, 0], ["B", "2c", "1/3", "2/3", 0.25], ["O", "6h", 0.4829, 0.9658, 0.25]], "relaxed_in": "r²SCAN", "starting_structure": "a calculated one, made by putting other elements into a structure from the Materials Project or the Crystallography Open Database and relaxing it with the learned potential PET-OMat"}, "ground_state": {"method": "r²SCAN", "program": "our DFT code", "energy_above_hull_meV_per_atom": 0, "magnetic_order": "none"}, "notes_on_the_results": {"notes": ["VASP then ran DD-RSH-CAM on five of the defect's structures and on the perfect cell, with the atoms held. Those are the states that were stable in r²SCAN or might become so, and the hybrid hasn't tested any other charge. The valence-band top is the perfect cell's highest level, moved by r²SCAN's step from its k-point to the true top, and the gap of 3.5 eV is DD-RSH-CAM's by our DFT code. These values leave out spin–orbit coupling, which narrows the ground state's gap by 0.15 eV. DD-RSH-CAM's share of exact exchange falls from 100% at short range to 21% at long range, which is the inverse of the crystal's electronic permittivity, and is half way between at 0.4 Å.", "Its levels in DD-RSH-CAM aren't settled, since not every run finished soundly.", "Counting from the valence-band top, the study from r²SCAN's energies, in HSE06's gap of 2.9 eV, has (+2/+1) at 0.83 eV; (+1/0) at 2.41 eV; (0/−1) at 2.77 eV. That puts (+2/+1) 2.10 eV, (+1/0) 0.52 eV and (0/−1) 0.15 eV below HSE06's conduction-band bottom.", "These further numbers aren't settled. By DD-RSH-CAM's own states, at +3, +1, 0 and −1, (+3/+1) lies 0.71 eV above the valence-band top, (+1/0) lies 0.50 eV below the conduction-band bottom and (0/−1) lies 0.15 eV below the conduction-band bottom."]}, "run_times": {"this_property": ["Our DFT code, r²SCAN DFPT permittivity and Born charges with their ground state (16 atoms, 50 k-points, further k-points of its own for the field's response): 62 s on 4 vCPUs (AMD EPYC).", "Our DFT code, RPA@r²SCAN dielectric matrix at one q-point with its ground state (16 atoms, 4 k-points, 1,411 empty bands, 150 eV screening cutoff): 35 s on 16 vCPUs (AMD EPYC).", "Our DFT code, DD-RSH-CAM single point (16 atoms, 50 k-points): 54 s on 16 vCPUs (AMD EPYC).", "Our DFT code, DD-RSH-CAM's screened stand-in single point with band energies (16 atoms, 50 k-points, bands at 3 k-points): 80 s on 16 vCPUs (Intel Xeon).", "Our DFT code, r²SCAN single point (16 atoms, 50 k-points): 6 s on 4 vCPUs (AMD EPYC 9R45).", "Our DFT code, HSE06 single point with band energies (16 atoms, 50 k-points, bands at 3 k-points): 56 s on 16 vCPUs (AMD EPYC).", "Our DFT code, r²SCAN single point with band energies (16 atoms, 108 k-points, bands at 4 k-points): 11 s on 4 vCPUs (Intel Xeon Platinum 8375C).", "Our DFT code, r²SCAN DFPT Γ-point phonons, permittivity and Born charges with their ground state (16 atoms, 50 k-points, further k-points of its own for the field's response): 5.2 min on 4 vCPUs (Intel Xeon Platinum 8175M).", "pydefect, finite-size charge corrections, 18 runs: 2 to 3 s each on 4 vCPUs, summing to 42 s.", "Its runs, timed or not, include those on the perfect crystal, and the semilocal search for the defect's structures."]}}